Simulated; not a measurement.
{"formula": "BiMg2InO6", "space_group": "R3", "property": "Seebeck coefficient against doping and temperature", "of": {"carriers": "holes"}, "method": {"name": "Boltzmann equation at a constant relaxation time, on r²SCAN's bands with spin–orbit coupling", "program": "The DFT code and BoltzTraP2 26.3.1", "known_error": "In our only tests with gaps over 1 eV in r²SCAN, on three oxides and TiCoSb, whose gaps reach 2.2 eV, it fell short of all 14 measured coefficients, typically by a third."}, "notes": ["BoltzTraP2 interpolated the bands from 200 k-points that symmetry leaves distinct, and misses further points near the edges by about 2 meV.", "Each mass is that of one parabolic band with as many holes and the same conductivity or Seebeck coefficient.", "The values without an axis are for grains of all orientations side by side.", "While one sign of carrier conducts, the coefficient depends on how the relaxation time changes with energy, and not on its length. The second set of values has scattering in proportion to the density of states, which in doped crystals missed measurements by more, nearly always falling short, and sometimes had the wrong sign.", "Doping only moves the Fermi level in the static crystal's bands, which is crude at 10²¹ per cm³. Phonon drag and polarons are left out, and whether the crystal can be so doped or so heated isn't calculated.", "The remaining notes are on the crystal's structure and ground state.", "The gap of an oxide of Zn, Cd, In or tetravalent Sn in r²SCAN is often half the real one."], "caution": "Some of these results are doubtful; see the notes after them.", "structure": {"cell": {"a": 5.339, "c": 14.292}, "sites": [["Bi", "3a", 0, 0, 0], ["Mg", "3a", 0, 0, 0.2075], ["Mg", "3a", 0, 0, 0.7063], ["In", "3a", 0, 0, 0.4935], ["O", "9b", 0.0332, 0.3615, 0.2709], ["O", "9b", 0.0457, 0.6826, 0.7693]], "relaxed_in": "r²SCAN", "starting_structure": "a calculated one from the Alexandria database"}, "values": {"net_doping_per_cm3": [1e+18, 1e+19, 1e+20, 1e+21], "seebeck_coefficient_microvolt_per_K": {"300 K": [786, 588, 390, 195], "600 K": [847, 649, 451, 253], "900 K": [881, 683, 485, 287]}, "seebeck_coefficient_with_scattering_by_density_of_states_microvolt_per_K": {"300 K": [746, 547, 350, 160], "600 K": [818, 619, 421, 224], "900 K": [743, 659, 462, 264]}, "seebeck_coefficient_by_axis_microvolt_per_K": {"a": {"300 K": [784, 585, 387, 192], "600 K": [846, 647, 449, 251], "900 K": [880, 682, 484, 286]}, "c": {"300 K": [791, 593, 395, 199], "600 K": [850, 652, 454, 256], "900 K": [882, 685, 486, 288]}}, "conductivity_over_relaxation_time_1e18_per_ohm_m_s": {"300 K": [0.0077, 0.077, 0.76, 7.2], "600 K": [0.0053, 0.053, 0.53, 5.0], "900 K": [0.0039, 0.039, 0.39, 3.8]}, "conductivity_over_relaxation_time_by_axis_1e18_per_ohm_m_s": {"a": {"300 K": [0.0076, 0.076, 0.76, 7.0], "600 K": [0.0052, 0.052, 0.51, 4.9], "900 K": [0.0038, 0.038, 0.38, 3.7]}, "c": {"300 K": [0.0078, 0.078, 0.78, 7.4], "600 K": [0.0056, 0.056, 0.55, 5.3], "900 K": [0.0042, 0.042, 0.42, 4.0]}}, "fermi_level_below_the_valence_band_top_eV": {"300 K": [-0.18, -0.12, -0.06, 0.01], "600 K": [-0.41, -0.3, -0.18, -0.05], "900 K": [-0.67, -0.49, -0.31, -0.13]}, "conductivity_mass_in_electron_masses": {"300 K": [3.7, 3.7, 3.7, 3.9], "600 K": [5.3, 5.3, 5.3, 5.6], "900 K": [7.2, 7.2, 7.2, 7.4]}, "seebeck_mass_in_electron_masses": {"300 K": [9.7, 9.7, 9.6, 9.2], "600 K": [7.7, 7.8, 7.7, 7.5], "900 K": [6.7, 6.7, 6.7, 6.6]}, "highest_power_factor_over_relaxation_time_1e10_W_per_m_K2_s": {"300 K": 27, "600 K": 32, "900 K": 31}, "doping_at_that_power_factor_per_cm3": {"300 K": 1e+21, "600 K": 1e+21, "900 K": 1e+21}, "seebeck_coefficient_at_that_power_factor_microvolt_per_K": {"300 K": 195, "600 K": 253, "900 K": 287}, "gap_of_these_bands_eV": 1.76}, "ground_state": {"method": "r²SCAN", "program": "dft", "energy_above_hull_meV_per_atom": 0, "magnetic_order": "none"}, "notes_on_the_results": {"notes": ["The bands have a gap of 1.76 eV, against a gap of 1.74 eV without spin–orbit coupling.", "Within 0.3 eV of their top, the valence bands have maxima at a point near k = (0.19, 0.14, 0.12) (one valley), at the zone-boundary point k = (0, 0.5, 1) (3 valleys, in one spin–orbit branch, 0.07 eV lower), at the zone-boundary point k = (0, 0.5, 1) (3 valleys, in one spin–orbit branch, 0.22 eV lower) and at a point near k = (0.05, 0.17, 0.1) (6 valleys, 0.25 eV lower). Here k is in the reciprocal axes of the conventional cell. Valleys with a barrier of under 15 meV between them count as one. Where the coupling parts the spins, a valley that is named for a point may lie beside it.", "At 900 K and light doping, the undoped crystal's own electrons and holes shrink the second set's values, which then hang on the gap.", "The highest power factor is sought among the dopings of 10¹⁷ to 10²¹ per cm³ that give the coefficient the carriers' own sign, and leave the Fermi level within 0.5 eV of the gap. At 300, 600 and 900 K it is still rising at one of those limits."]}, "run_times": {"this_property": ["r²SCAN+SOC single point with band energies, 3 runs (10 atoms, 98 k-points): from 8 s (bands at 19 k-points) to 23 s (bands at 153 k-points) on 16 vCPUs (AMD EPYC), summing to 45 s.", "BoltzTraP2, band interpolation and Boltzmann transport (10 atoms, 20 bands, 200 irreducible k-points): 20 s on 4 vCPUs (AMD EPYC).", "BoltzTraP2, band interpolation and search for valleys (10 atoms, 20 bands, 200 irreducible k-points): 8 s on 4 vCPUs (AMD EPYC).", "Together these used 14 vCPU-minutes."]}}